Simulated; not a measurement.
{"material": "amorphous Ga₀.₉Hf₀.₁O₁.₁₃N₀.₂₈ on In₂AsP", "family": "amorphous insulators on silicon, germanium and other cubic channels", "design": {"channel": "In2AsP", "host": "Ga", "guest": "Hf", "share": 0.1, "nitrogen": 0.2}, "what": "one periodic stack of amorphous Ga₀.₉Hf₀.₁O₁.₁₃N₀.₂₈ and In₂AsP(001), with two interfaces", "formula": "Ga67Hf7In48As20N23O92P20", "method": "A stack is periodic, with two abrupt interfaces on In₂AsP(001), and has no native oxide, interlayer, hydrogen or fixed charge. Both of the channel's faces end in In. The insulator has just enough extra anions to take the electrons of the faces' cut bonds. The channel is an unstrained, ordered cell of eight atoms, and not a random alloy. The insulator was melted and quenched between the faces by the learned potential PET-MAD, with every mass set to 25 u, under restraints that keep the channel whole, its back bonds free of anions, the anions apart and the film unpolarised. Then r²SCAN relaxed it for up to about eight steps at one k-point, with the channel's inner planes held, and lined up the two sides by the potentials at their atoms. The insulator's edges are medians over 6 cells of the glass alone, which PET-MAD quenched and r²SCAN relaxed. They are from PBE0 with 1/ε∞ of exact exchange, in one snapshot of PET-MAD's zero-point and 300 K vibrations. The channel's edges are HSE06's at r²SCAN's lattice, with the valence edge raised as spin–orbit coupling raises r²SCAN's. The code is our DFT code, but for the channel's lattice and spin–orbit shift and the glass's ε∞, which are VASP's.", "check_against_measurements": {"summary": "This method failed its check, against internal photoemission from one group on 12 channels and photoemission from seven groups on silicon. Between channels, a change in the insulator's conduction edge over the channel's valence edge was 0.68 eV off (root mean square), where 0.5 was allowed and predicting no change gives 0.70. A change of insulator was 0.69 eV off for electrons, against 0.64, and 0.87 for holes, against 0.92. Without silica, both were about twice as far off as predicting no change. Against internal photoemission, the conduction edges of insulators other than silica lay 0.5 eV too low on silicon, on average, and 0.5 eV too high on germanium. Barriers for holes were 0.7 eV too high on average, and Al₂O₃'s and HfO₂'s on silicon 0.9 to 2.3 eV too high. Nine of the alloy channels weren't compared, SiGe among them. The channel's gap, which the barrier for electrons subtracts, is unchecked, as are the density, the permittivity and the bonds.", "properties": {}}, "caveats": ["The potential feels no long-range field, and it sets where the ions near the interface end up, and so the interface's dipole. Melting eight pairs again in r²SCAN moved their mean barriers by up to 0.7 eV, and the standard errors leave that out.", "A stack has a gap if r²SCAN gives it over 0.3 eV at its one k-point. The others are averaged in, and the mean is unsound if they are the majority.", "By our own rule, a cell is partly crystallised if its cations' strongest Bragg peak is over half a perfect crystal's. Glassy ones have 0.15 to 0.4 of it, and some lie between.", "The hybrid's gaps of these glasses can miss those of real films by about 2 eV either way. Silica's is 9.9 eV against a measured 8.9 (Afanas'ev and Stesmans, 2000)."], "this_stack": {"electron_barrier_ev": 1.373, "hole_barrier_ev": 1.807, "r2scan_gap_at_one_k_point_ev": 1.276}, "mean_of_all_stacks": {"electron_barrier_ev": 1.243, "hole_barrier_ev": 1.94, "percent_with_a_gap": 100.0}, "partly_crystallised": false, "strongest_bragg_peak_of_the_cations": 0.163, "mean_atom_of_the_channel_faces": {"bonds_to_insulator_anions": 2.375, "bonds_to_insulator_cations": 0.375, "bonds_along_the_face": 0.0, "share_with_under_four_bonds": 0.0}, "largest_force_left_ev_angstrom": 0.032, "quench_ps": 14.4, "structure_from_learned_potential": {"lattice_angstrom": [[12.012, 0.0, 0.0], [0.0, 12.012, 0.0], [0.0, 0.0, 33.935]], "sites_fractional": [["In", 0.049, 0.0573, 0.4502], ["In", 0.2935, 0.2725, 0.4422], ["In", 0.0234, 0.4526, 0.4531], ["In", 0.2843, 0.8013, 0.4378], ["In", 0.5097, 0.0031, 0.4236], ["In", 0.7256, 0.2216, 0.448], ["In", 0.5161, 0.5181, 0.451], ["In", 0.7539, 0.7468, 0.4274], ["P", 0.1418, 0.373, 0.3985], ["As", 0.3823, 0.1421, 0.389], ["P", 0.1206, 0.8904, 0.4029], ["As", 0.3856, 0.636, 0.4014], ["P", 0.6265, 0.3753, 0.4048], ["As", 0.8859, 0.1345, 0.4033], ["P", 0.6353, 0.8737, 0.3874], ["As", 0.9035, 0.6104, 0.4008], ["In", 0.0091, 0.255, 0.3546], ["In", 0.2445, 0.003, 0.3538], ["In", 0.0095, 0.7526, 0.3555], ["In", 0.2522, 0.5096, 0.3555], ["In", 0.5187, 0.2659, 0.3517], ["In", 0.7623, 0.013, 0.353], ["In", 0.5033, 0.7473, 0.3507], ["In", 0.7528, 0.502, 0.3572], ["P", 0.125, 0.125, 0.3097], ["As", 0.375, 0.375, 0.3097], ["P", 0.125, 0.625, 0.3097], ["As", 0.375, 0.875, 0.3097], ["P", 0.625, 0.125, 0.3097], ["As", 0.875, 0.375, 0.3097], ["P", 0.625, 0.625, 0.3097], ["As", 0.875, 0.875, 0.3097], ["In", 0.004, 0.0, 0.2655], ["In", 0.246, 0.25, 0.2655], ["In", 0.004, 0.5, 0.2655], ["In", 0.246, 0.75, 0.2655], ["In", 0.504, 0.0, 0.2655], ["In", 0.746, 0.25, 0.2655], ["In", 0.504, 0.5, 0.2655], ["In", 0.746, 0.75, 0.2655], ["P", 0.125, 0.375, 0.2212], ["As", 0.375, 0.125, 0.2212], ["P", 0.125, 0.875, 0.2212], ["As", 0.375, 0.625, 0.2212], ["P", 0.625, 0.375, 0.2212], ["As", 0.875, 0.125, 0.2212], ["P", 0.625, 0.875, 0.2212], ["As", 0.875, 0.625, 0.2212], ["In", 0.004, 0.25, 0.177], ["In", 0.246, 0.0, 0.177], ["In", 0.004, 0.75, 0.177], ["In", 0.246, 0.5, 0.177], ["In", 0.504, 0.25, 0.177], ["In", 0.746, 0.0, 0.177], ["In", 0.504, 0.75, 0.177], ["In", 0.746, 0.5, 0.177], ["P", 0.125, 0.125, 0.1327], ["As", 0.375, 0.375, 0.1327], ["P", 0.125, 0.625, 0.1327], ["As", 0.375, 0.875, 0.1327], ["P", 0.625, 0.125, 0.1327], ["As", 0.875, 0.375, 0.1327], ["P", 0.625, 0.625, 0.1327], ["As", 0.875, 0.875, 0.1327], ["In", 0.0023, 0.001, 0.0859], ["In", 0.2376, 0.2527, 0.0854], ["In", 0.0117, 0.492, 0.0865], ["In", 0.2361, 0.7568, 0.0886], ["In", 0.4873, 0.0176, 0.0896], ["In", 0.7385, 0.2604, 0.0887], ["In", 0.503, 0.504, 0.0904], ["In", 0.7499, 0.7472, 0.0881], ["P", 0.1112, 0.36, 0.038], ["As", 0.3614, 0.1303, 0.0365], ["P", 0.1198, 0.8754, 0.0392], ["As", 0.3617, 0.6166, 0.049], ["P", 0.623, 0.3908, 0.0433], ["As", 0.8691, 0.1389, 0.044], ["P", 0.6157, 0.8835, 0.0522], ["As", 0.8772, 0.6151, 0.0424], ["In", 0.9465, 0.232, 0.9785], ["In", 0.2385, 0.9899, 0.9882], ["In", 0.0274, 0.7125, 0.9984], ["In", 0.2528, 0.4794, 0.0014], ["In", 0.4854, 0.2856, 0.9996], ["In", 0.7002, 0.0429, 0.0126], ["In", 0.4644, 0.7794, 0.0176], ["In", 0.7436, 0.5045, 0.9923], ["Ga", 0.4726, 0.572, 0.8275], ["O", 0.0052, 0.9711, 0.9026], ["O", 0.5361, 0.75, 0.962], ["O", 0.6011, 0.3662, 0.6496], ["O", 0.9811, 0.8317, 0.7117], ["Ga", 0.5376, 0.5023, 0.6363], ["Ga", 0.0104, 0.2616, 0.614], ["O", 0.0306, 0.4101, 0.6104], ["N", 0.7112, 0.168, 0.7982], ["O", 0.6682, 0.5869, 0.6233], ["Ga", 0.4506, 0.0618, 0.578], ["O", 0.0441, 0.6272, 0.6708], ["O", 0.2472, 0.967, 0.6151], ["N", 0.7609, 0.5295, 0.8868], ["O", 0.3987, 0.2009, 0.4904], ["Ga", 0.8946, 0.8149, 0.8073], ["O", 0.8917, 0.0387, 0.5943], ["N", 0.7816, 0.9249, 0.7988], ["Ga", 0.4183, 0.8628, 0.5103], ["O", 0.9033, 0.6887, 0.6128], ["O", 0.3412, 0.6387, 0.9284], ["Ga", 0.6529, 0.7753, 0.6921], ["O", 0.693, 0.9251, 0.6866], ["Ga", 0.2193, 0.639, 0.8438], ["Ga", 0.913, 0.1368, 0.6992], ["N", 0.873, 0.7872, 0.8635], ["O", 0.0844, 0.1325, 0.9683], ["O", 0.6826, 0.9679, 0.9586], ["Ga", 0.7602, 0.6906, 0.5942], ["Hf", 0.6549, 0.136, 0.9238], ["O", 0.186, 0.2579, 0.7468], ["O", 0.3566, 0.4305, 0.4671], ["O", 0.0762, 0.627, 0.5738], ["Ga", 0.0829, 0.4643, 0.8443], ["Ga", 0.8487, 0.0697, 0.7983], ["O", 0.6411, 0.8041, 0.746], ["O", 0.909, 0.221, 0.6528], ["O", 0.3692, 0.3253, 0.7209], ["N", 0.8111, 0.6749, 0.7967], ["O", 0.836, 0.1465, 0.9373], ["Ga", 0.1442, 0.4056, 0.7664], ["O", 0.0909, 0.2028, 0.8836], ["N", 0.1653, 0.7183, 0.7519], ["N", 0.6888, 0.2899, 0.8938], ["Ga", 0.4077, 0.7803, 0.9336], ["Ga", 0.8769, 0.0514, 0.8978], ["Hf", 0.142, 0.9851, 0.6575], ["Ga", 0.5712, 0.0829, 0.796], ["O", 0.211, 0.4853, 0.7212], ["Ga", 0.0984, 0.1379, 0.7555], ["N", 0.3845, 0.9365, 0.4598], ["Ga", 0.4462, 0.5158, 0.9286], ["O", 0.7566, 0.6887, 0.9644], ["Ga", 0.2152, 0.9607, 0.5627], ["Ga", 0.3245, 0.0614, 0.4884], ["O", 0.9633, 0.9972, 0.5028], ["O", 0.3107, 0.7524, 0.4992], ["Ga", 0.4373, 0.6136, 0.5602], ["O", 0.1313, 0.0886, 0.5492], ["Ga", 0.3074, 0.7259, 0.7725], ["Hf", 0.6933, 0.8777, 0.8528], ["Ga", 0.3794, 0.8454, 0.6971], ["O", 0.962, 0.5527, 0.8329], ["N", 0.5521, 0.5621, 0.7766], ["Ga", 0.5106, 0.3372, 0.6961], ["O", 0.0334, 0.738, 0.9384], ["O", 0.7998, 0.7148, 0.6787], ["O", 0.2603, 0.1112, 0.6781], ["Ga", 0.6808, 0.9584, 0.4946], ["O", 0.5058, 0.797, 0.6634], ["Ga", 0.1428, 0.2269, 0.5205], ["Ga", 0.4481, 0.8221, 0.8346], ["O", 0.3884, 0.412, 0.966], ["N", 0.9083, 0.4756, 0.5066], ["O", 0.4786, 0.1841, 0.686], ["O", 0.0241, 0.8826, 0.7947], ["O", 0.2883, 0.5816, 0.5496], ["Hf", 0.344, 0.1628, 0.7255], ["O", 0.8216, 0.4396, 0.6712], ["O", 0.2819, 0.0226, 0.8505], ["Ga", 0.1679, 0.6498, 0.924], ["O", 0.6602, 0.7738, 0.9002], ["Ga", 0.5353, 0.8369, 0.6122], ["Ga", 0.3019, 0.4384, 0.6821], ["Ga", 0.6833, 0.6267, 0.9205], ["N", 0.0068, 0.491, 0.7452], ["O", 0.2115, 0.0307, 0.7598], ["O", 0.5733, 0.8435, 0.5055], ["O", 0.5552, 0.9631, 0.8295], ["O", 0.6899, 0.8306, 0.602], ["O", 0.7002, 0.0225, 0.5439], ["Ga", 0.0036, 0.226, 0.8417], ["Ga", 0.6482, 0.4347, 0.7726], ["Ga", 0.805, 0.5895, 0.4979], ["O", 0.6736, 0.3899, 0.8224], ["O", 0.5988, 0.5204, 0.9481], ["O", 0.8602, 0.3872, 0.9592], ["Ga", 0.2396, 0.8908, 0.8823], ["O", 0.9384, 0.6934, 0.499], ["O", 0.447, 0.4891, 0.5919], ["O", 0.0827, 0.3382, 0.8146], ["Ga", 0.0105, 0.7879, 0.5863], ["N", 0.3597, 0.6772, 0.8226], ["O", 0.5021, 0.1158, 0.9041], ["Ga", 0.3184, 0.0149, 0.7992], ["Ga", 0.7485, 0.5719, 0.672], ["O", 0.2986, 0.3354, 0.6394], ["O", 0.3623, 0.871, 0.79], ["N", 0.4909, 0.4989, 0.8745], ["O", 0.5001, 0.5941, 0.5115], ["N", 0.6811, 0.6227, 0.4644], ["Ga", 0.841, 0.6315, 0.8547], ["O", 0.6343, 0.0684, 0.4612], ["O", 0.3476, 0.8502, 0.9787], ["O", 0.1123, 0.1535, 0.626], ["Ga", 0.2668, 0.473, 0.5083], ["Ga", 0.8988, 0.3186, 0.5195], ["Ga", 0.1081, 0.6015, 0.7218], ["Ga", 0.8227, 0.3827, 0.9064], ["Ga", 0.0801, 0.5457, 0.6253], ["O", 0.6979, 0.1628, 0.6802], ["O", 0.1496, 0.596, 0.9749], ["Ga", 0.9779, 0.0742, 0.5527], ["O", 0.7389, 0.2475, 0.5923], ["N", 0.3617, 0.9844, 0.5396], ["O", 0.9764, 0.2346, 0.5594], ["O", 0.8774, 0.1267, 0.8505], ["Ga", 0.6263, 0.4273, 0.8736], ["O", 0.6147, 0.1767, 0.9794], ["O", 0.5877, 0.7473, 0.8277], ["O", 0.4008, 0.7185, 0.7281], ["O", 0.4212, 0.1206, 0.7811], ["Ga", 0.9025, 0.5548, 0.7813], ["Ga", 0.9183, 0.847, 0.506], ["O", 0.8606, 0.2628, 0.7274], ["O", 0.1849, 0.5221, 0.8064], ["Ga", 0.7255, 0.939, 0.7447], ["N", 0.7651, 0.2521, 0.5059], ["O", 0.0304, 0.8619, 0.6346], ["Ga", 0.2091, 0.7128, 0.5387], ["N", 0.4019, 0.8653, 0.8869], ["N", 0.2448, 0.0049, 0.9249], ["Hf", 0.5669, 0.0415, 0.6806], ["Ga", 0.659, 0.6899, 0.7821], ["Ga", 0.8903, 0.4101, 0.7204], ["Ga", 0.6858, 0.1876, 0.5467], ["O", 0.831, 0.0573, 0.7361], ["O", 0.7897, 0.8632, 0.4754], ["O", 0.5317, 0.1831, 0.5544], ["O", 0.727, 0.649, 0.5432], ["O", 0.0488, 0.0684, 0.7071], ["Ga", 0.7549, 0.2602, 0.8415], ["O", 0.8928, 0.3365, 0.8591], ["O", 0.0322, 0.2984, 0.4894], ["O", 0.4637, 0.7594, 0.5728], ["Ga", 0.6735, 0.8191, 0.9538], ["N", 0.2625, 0.3493, 0.5451], ["Hf", 0.1041, 0.8713, 0.7447], ["O", 0.9892, 0.1419, 0.7916], ["Ga", 0.2608, 0.1895, 0.6317], ["O", 0.2261, 0.8796, 0.6927], ["O", 0.1618, 0.5382, 0.8838], ["N", 0.124, 0.8354, 0.5498], ["O", 0.8778, 0.8374, 0.5581], ["N", 0.1553, 0.7623, 0.8753], ["Ga", 0.014, 0.5764, 0.5279], ["O", 0.4308, 0.9842, 0.7075], ["O", 0.6143, 0.0575, 0.7422], ["Hf", 0.749, 0.2861, 0.6461], ["Ga", 0.9483, 0.7544, 0.6667], ["Ga", 0.1162, 0.0929, 0.9173], ["O", 0.2328, 0.5327, 0.6326], ["O", 0.5252, 0.9933, 0.6185], ["Ga", 0.6149, 0.6958, 0.5083], ["Ga", 0.783, 0.9428, 0.5814], ["O", 0.6182, 0.3228, 0.7361], ["O", 0.1356, 0.5464, 0.4934], ["N", 0.4498, 0.4947, 0.6828], ["Ga", 0.004, 0.8143, 0.8921], ["O", 0.7272, 0.0102, 0.8861], ["N", 0.1925, 0.1423, 0.4733], ["Ga", 0.2893, 0.4338, 0.5958], ["Ga", 0.3857, 0.0287, 0.8965], ["O", 0.3462, 0.1709, 0.5876], ["Ga", 0.3933, 0.2534, 0.5416], ["Ga", 0.4898, 0.5908, 0.724], ["O", 0.7866, 0.4768, 0.754], ["Ga", 0.7158, 0.194, 0.741], ["O", 0.6289, 0.6203, 0.7018]]}, "structure_after_r2scan": {"lattice_angstrom": [[12.012, 0.0, 0.0], [0.0, 12.012, 0.0], [0.0, 0.0, 33.935]], "sites_fractional": [["In", 0.0432, 0.047, 0.4511], ["In", 0.2884, 0.2623, 0.4434], ["In", 0.0183, 0.4427, 0.4548], ["In", 0.2813, 0.7939, 0.4367], ["In", 0.5062, 0.9965, 0.4243], ["In", 0.7196, 0.2117, 0.4495], ["In", 0.5101, 0.5081, 0.4521], ["In", 0.7481, 0.7381, 0.4282], ["P", 0.1388, 0.3681, 0.3997], ["As", 0.3812, 0.138, 0.3896], ["P", 0.1179, 0.8857, 0.4027], ["As", 0.3839, 0.6286, 0.4018], ["P", 0.6246, 0.3691, 0.4061], ["As", 0.8828, 0.1299, 0.4043], ["P", 0.6331, 0.8685, 0.3879], ["As", 0.9016, 0.6059, 0.4016], ["In", 0.0059, 0.2518, 0.3552], ["In", 0.2424, 0.0005, 0.3541], ["In", 0.0056, 0.7495, 0.3555], ["In", 0.2492, 0.5057, 0.3558], ["In", 0.5171, 0.2636, 0.3521], ["In", 0.7596, 0.0098, 0.3535], ["In", 0.4998, 0.7434, 0.351], ["In", 0.7503, 0.4991, 0.3578], ["P", 0.125, 0.125, 0.3097], ["As", 0.375, 0.375, 0.3097], ["P", 0.125, 0.625, 0.3097], ["As", 0.375, 0.875, 0.3097], ["P", 0.625, 0.125, 0.3097], ["As", 0.875, 0.375, 0.3097], ["P", 0.625, 0.625, 0.3097], ["As", 0.875, 0.875, 0.3097], ["In", 0.004, 0.0, 0.2655], ["In", 0.246, 0.25, 0.2655], ["In", 0.004, 0.5, 0.2655], ["In", 0.246, 0.75, 0.2655], ["In", 0.504, 0.0, 0.2655], ["In", 0.746, 0.25, 0.2655], ["In", 0.504, 0.5, 0.2655], ["In", 0.746, 0.75, 0.2655], ["P", 0.125, 0.375, 0.2212], ["As", 0.375, 0.125, 0.2212], ["P", 0.125, 0.875, 0.2212], ["As", 0.375, 0.625, 0.2212], ["P", 0.625, 0.375, 0.2212], ["As", 0.875, 0.125, 0.2212], ["P", 0.625, 0.875, 0.2212], ["As", 0.875, 0.625, 0.2212], ["In", 0.004, 0.25, 0.177], ["In", 0.246, 0.0, 0.177], ["In", 0.004, 0.75, 0.177], ["In", 0.246, 0.5, 0.177], ["In", 0.504, 0.25, 0.177], ["In", 0.746, 0.0, 0.177], ["In", 0.504, 0.75, 0.177], ["In", 0.746, 0.5, 0.177], ["P", 0.125, 0.125, 0.1327], ["As", 0.375, 0.375, 0.1327], ["P", 0.125, 0.625, 0.1327], ["As", 0.375, 0.875, 0.1327], ["P", 0.625, 0.125, 0.1327], ["As", 0.875, 0.375, 0.1327], ["P", 0.625, 0.625, 0.1327], ["As", 0.875, 0.875, 0.1327], ["In", 0.0021, 0.0005, 0.0858], ["In", 0.2389, 0.2505, 0.0854], ["In", 0.0121, 0.491, 0.0864], ["In", 0.2369, 0.7546, 0.0885], ["In", 0.4874, 0.017, 0.0896], ["In", 0.7405, 0.2574, 0.0882], ["In", 0.5047, 0.5022, 0.0899], ["In", 0.7517, 0.7441, 0.0884], ["P", 0.1077, 0.3537, 0.0392], ["As", 0.3585, 0.1235, 0.0363], ["P", 0.1158, 0.8696, 0.0398], ["As", 0.361, 0.6131, 0.0492], ["P", 0.6227, 0.3848, 0.0429], ["As", 0.8694, 0.1352, 0.0435], ["P", 0.6147, 0.8792, 0.0538], ["As", 0.8725, 0.6089, 0.0425], ["In", 0.9396, 0.2177, 0.9754], ["In", 0.2301, 0.9843, 0.9886], ["In", 0.024, 0.7049, 0.9995], ["In", 0.2496, 0.4733, 0.0037], ["In", 0.4836, 0.2771, 0.0005], ["In", 0.7025, 0.0325, 0.0125], ["In", 0.4621, 0.7783, 0.0187], ["In", 0.7411, 0.4966, 0.9913], ["Ga", 0.4675, 0.5626, 0.8289], ["O", 0.9933, 0.9532, 0.9041], ["O", 0.5286, 0.7402, 0.9636], ["O", 0.59, 0.3476, 0.6503], ["O", 0.9692, 0.8144, 0.7124], ["Ga", 0.5275, 0.4843, 0.6374], ["Ga", 0.9989, 0.2438, 0.6151], ["O", 0.0177, 0.3925, 0.6127], ["N", 0.6987, 0.1464, 0.7983], ["O", 0.6591, 0.5688, 0.6238], ["Ga", 0.4434, 0.0457, 0.5784], ["O", 0.0322, 0.6067, 0.6727], ["O", 0.237, 0.9518, 0.6153], ["N", 0.7462, 0.5107, 0.8861], ["O", 0.3924, 0.1889, 0.4921], ["Ga", 0.884, 0.7961, 0.8077], ["O", 0.8885, 0.0209, 0.5955], ["N", 0.7705, 0.9052, 0.7994], ["Ga", 0.413, 0.8513, 0.5094], ["O", 0.8918, 0.6739, 0.6145], ["O", 0.332, 0.6288, 0.9311], ["Ga", 0.6433, 0.7555, 0.6927], ["O", 0.682, 0.9053, 0.6871], ["Ga", 0.21, 0.6226, 0.8446], ["Ga", 0.9004, 0.1164, 0.6995], ["N", 0.8617, 0.7698, 0.8643], ["O", 0.0777, 0.1132, 0.9704], ["O", 0.6813, 0.9489, 0.9602], ["Ga", 0.7505, 0.6734, 0.5948], ["Hf", 0.6445, 0.1178, 0.9248], ["O", 0.1745, 0.2383, 0.7491], ["O", 0.351, 0.4201, 0.4688], ["O", 0.0643, 0.6105, 0.5764], ["Ga", 0.0779, 0.4471, 0.8464], ["Ga", 0.837, 0.0503, 0.7986], ["O", 0.6327, 0.7832, 0.7466], ["O", 0.8986, 0.2033, 0.6541], ["O", 0.3572, 0.3059, 0.7213], ["N", 0.8029, 0.6541, 0.798], ["O", 0.825, 0.1263, 0.9387], ["Ga", 0.1338, 0.3853, 0.7682], ["O", 0.0523, 0.1895, 0.8905], ["N", 0.153, 0.6988, 0.7537], ["N", 0.676, 0.2717, 0.8952], ["Ga", 0.399, 0.7705, 0.9354], ["Ga", 0.8651, 0.0336, 0.8982], ["Hf", 0.1317, 0.9667, 0.6577], ["Ga", 0.5588, 0.062, 0.7955], ["O", 0.2008, 0.4658, 0.7228], ["Ga", 0.0852, 0.1183, 0.756], ["N", 0.3807, 0.9274, 0.4599], ["Ga", 0.4362, 0.5061, 0.9305], ["O", 0.7485, 0.6685, 0.9631], ["Ga", 0.2081, 0.945, 0.5626], ["Ga", 0.3186, 0.0498, 0.4889], ["O", 0.9591, 0.9835, 0.5037], ["O", 0.3065, 0.7406, 0.4977], ["Ga", 0.4306, 0.5967, 0.5612], ["O", 0.1256, 0.0748, 0.5498], ["Ga", 0.297, 0.7088, 0.7731], ["Hf", 0.6822, 0.8594, 0.8533], ["Ga", 0.3685, 0.8257, 0.6972], ["O", 0.9543, 0.5335, 0.8362], ["N", 0.5427, 0.5444, 0.7775], ["Ga", 0.4991, 0.3179, 0.6966], ["O", 0.0237, 0.7233, 0.9392], ["O", 0.7908, 0.6951, 0.6811], ["O", 0.2486, 0.0934, 0.6788], ["Ga", 0.6753, 0.946, 0.4956], ["O", 0.4966, 0.7788, 0.664], ["Ga", 0.1381, 0.2141, 0.5215], ["Ga", 0.4366, 0.8056, 0.8352], ["O", 0.3813, 0.402, 0.9681], ["N", 0.9008, 0.4627, 0.5078], ["O", 0.4682, 0.164, 0.6875], ["O", 0.0134, 0.8654, 0.7955], ["O", 0.2814, 0.5704, 0.5502], ["Hf", 0.3316, 0.1438, 0.7261], ["O", 0.8082, 0.4203, 0.6744], ["O", 0.2702, 0.0071, 0.8506], ["Ga", 0.1594, 0.6367, 0.9252], ["O", 0.6482, 0.7556, 0.9005], ["Ga", 0.5287, 0.8203, 0.6129], ["Ga", 0.2908, 0.419, 0.6834], ["Ga", 0.6689, 0.6081, 0.9195], ["N", 0.9967, 0.4692, 0.7478], ["O", 0.1981, 0.0112, 0.7604], ["O", 0.5677, 0.8311, 0.5064], ["O", 0.5433, 0.9437, 0.83], ["O", 0.6833, 0.8146, 0.603], ["O", 0.6959, 0.0077, 0.5453], ["Ga", 0.9858, 0.2103, 0.8427], ["Ga", 0.6337, 0.4135, 0.774], ["Ga", 0.7985, 0.5773, 0.4979], ["O", 0.6398, 0.3603, 0.8236], ["O", 0.5879, 0.5071, 0.9503], ["O", 0.8535, 0.3733, 0.9573], ["Ga", 0.2291, 0.8746, 0.8827], ["O", 0.9322, 0.6797, 0.5001], ["O", 0.4363, 0.4722, 0.5932], ["O", 0.0783, 0.3174, 0.8188], ["Ga", 0.0043, 0.7689, 0.587], ["N", 0.3493, 0.6615, 0.8235], ["O", 0.4908, 0.0987, 0.9064], ["Ga", 0.3061, 0.9972, 0.7992], ["Ga", 0.739, 0.5539, 0.6722], ["O", 0.2878, 0.3167, 0.6404], ["O", 0.3505, 0.8538, 0.7906], ["N", 0.4807, 0.4903, 0.8768], ["O", 0.4955, 0.5785, 0.513], ["N", 0.6745, 0.6131, 0.465], ["Ga", 0.8305, 0.6137, 0.8558], ["O", 0.6292, 0.0585, 0.4633], ["O", 0.3437, 0.8466, 0.9803], ["O", 0.1013, 0.136, 0.6268], ["Ga", 0.2604, 0.46, 0.5098], ["Ga", 0.8935, 0.3056, 0.5205], ["Ga", 0.0967, 0.581, 0.7235], ["Ga", 0.8097, 0.3668, 0.9048], ["Ga", 0.0696, 0.5279, 0.6267], ["O", 0.6866, 0.1433, 0.6808], ["O", 0.1443, 0.5878, 0.9772], ["Ga", 0.972, 0.0597, 0.5535], ["O", 0.7317, 0.2308, 0.5937], ["N", 0.3543, 0.9695, 0.5398], ["O", 0.9676, 0.2194, 0.5603], ["O", 0.8631, 0.1068, 0.851], ["Ga", 0.609, 0.4071, 0.8747], ["O", 0.6085, 0.1607, 0.9806], ["O", 0.5761, 0.7266, 0.8283], ["O", 0.3897, 0.6989, 0.7286], ["O", 0.4094, 0.102, 0.7815], ["Ga", 0.8937, 0.5312, 0.7846], ["Ga", 0.9133, 0.8334, 0.507], ["O", 0.8489, 0.2414, 0.7283], ["O", 0.1759, 0.5034, 0.8079], ["Ga", 0.7156, 0.9185, 0.7449], ["N", 0.7594, 0.2393, 0.5076], ["O", 0.0238, 0.8418, 0.6355], ["Ga", 0.205, 0.7, 0.5362], ["N", 0.3911, 0.8505, 0.8877], ["N", 0.2338, 0.9903, 0.9248], ["Hf", 0.5551, 0.0214, 0.6812], ["Ga", 0.6509, 0.6696, 0.7826], ["Ga", 0.878, 0.3892, 0.7232], ["Ga", 0.6797, 0.1721, 0.5479], ["O", 0.8201, 0.0367, 0.7367], ["O", 0.7842, 0.8513, 0.4768], ["O", 0.5256, 0.1675, 0.556], ["O", 0.7208, 0.6344, 0.5437], ["O", 0.0371, 0.0498, 0.7075], ["Ga", 0.7352, 0.24, 0.8415], ["O", 0.8715, 0.319, 0.856], ["O", 0.0288, 0.2886, 0.4913], ["O", 0.4586, 0.7414, 0.5741], ["Ga", 0.668, 0.8015, 0.9535], ["N", 0.2552, 0.335, 0.5463], ["Hf", 0.0926, 0.852, 0.7453], ["O", 0.9771, 0.1255, 0.7926], ["Ga", 0.2501, 0.1708, 0.632], ["O", 0.2155, 0.8611, 0.6933], ["O", 0.156, 0.5223, 0.8859], ["N", 0.1177, 0.8183, 0.5501], ["O", 0.8734, 0.8219, 0.559], ["N", 0.1451, 0.7458, 0.8759], ["Ga", 0.0058, 0.5633, 0.5296], ["O", 0.4191, 0.9644, 0.7082], ["O", 0.603, 0.0357, 0.7426], ["Hf", 0.7385, 0.268, 0.6477], ["Ga", 0.9382, 0.7355, 0.6674], ["Ga", 0.1024, 0.0737, 0.9183], ["O", 0.2218, 0.5144, 0.6339], ["O", 0.5157, 0.976, 0.6194], ["Ga", 0.6079, 0.6829, 0.5094], ["Ga", 0.7784, 0.9261, 0.5824], ["O", 0.6068, 0.3041, 0.7365], ["O", 0.1293, 0.5356, 0.4957], ["N", 0.4391, 0.4753, 0.6838], ["Ga", 0.9936, 0.7971, 0.8924], ["O", 0.7145, 0.9904, 0.887], ["N", 0.1872, 0.1312, 0.4743], ["Ga", 0.28, 0.4163, 0.5974], ["Ga", 0.3747, 0.0136, 0.8962], ["O", 0.3395, 0.1549, 0.5888], ["Ga", 0.3871, 0.2389, 0.5434], ["Ga", 0.48, 0.5717, 0.7248], ["O", 0.7791, 0.4456, 0.7608], ["Ga", 0.7032, 0.1743, 0.7413], ["O", 0.6185, 0.6, 0.7022]]}, "definitions": "The barrier for holes is the channel's valence edge less the insulator's, and that for electrons is the insulator's conduction edge less the channel's. By our own rule, the glass's valence edge passes over one filled level for every 20 anions, which in oxides usually puts it 0.2 to 0.7 eV under the highest, and with nitrogen can put it further. Its conduction edge passes over up to as many empty levels that are spread over fewer than ten atoms.", "run_times": ["r²SCAN and HSE06 on the channel's crystal in our DFT code (8 atoms): 118 s on 16 vCPUs (AMD EPYC).", "melt, quench and vibrations of the glass with PET-MAD, 6 runs (123 atoms): 2,699 to 3,093 s each on 4 vCPUs (AMD EPYC).", "r²SCAN relaxation of the glass in our DFT code, 6 runs (123 atoms): 178 to 800 s each on 16 vCPUs (AMD EPYC, Intel Xeon).", "levels of the glass in our DFT code, once with HSE06 and twice with dielectric-dependent PBE0, 6 runs (123 atoms): 485 to 1,873 s each on 16 vCPUs (AMD EPYC, Intel Xeon).", "melt and quench of the insulator on the channel with PET-MAD, 10 runs (277 atoms): 645 to 2,672 s each on 16 vCPUs (AMD EPYC, Intel Xeon).", "r²SCAN relaxation of the stack in our DFT code, 10 runs (277 atoms): 356 to 872 s each on 16 vCPUs (Intel Xeon)."]}